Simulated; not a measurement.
{"material": "amorphous SiO₂/largely crystalline HfO₂ with an oxide layer of 50% Ca and 50% Y", "family": "dipole layers between amorphous silica and largely crystalline hafnia", "design": {"dopant": "Ca", "codopant": "Y", "share": 50}, "added_cations_1e14_per_cm2": {"Ca": 3.63, "Y": 3.63}, "method": "Learned potentials made this structure. NEP89 quenched the two films, and PET-MAD relaxed them, and then, with every mass set to 25 u, melted the middle of the stack at 5000 K, held it at 3200 K for 4.5 ps, cooled it to 1400 K in 9 ps and then to 100 K, and relaxed it. r²SCAN at 500 eV (PAW, Γ point, dipole correction) then relaxed it for up to 12 steps, towards 0.12 eV/Å. Atoms tagged 0 stayed where the potentials put them, and those tagged 2 moved as one body. The undoped stacks' and crystalline oxides' values were calculated beforehand in the DFT code, with the same PAW files. A threshold shift is the vacuum step of a blank, which is the same stack with a layer of HfO₂, less this stack's.", "check_against_measurements": "This method missed its check: for six elements, differences between mean shifts were 0.32 V off, where 0.25 was allowed and predicting no change gives 0.44. That supports a large change's direction, and not its size. The other quantities are unchecked. No measured shift was compared for Ca. Measured with Y alone, in other stacks: −0.14 V for 0.1 nm of its oxide, and −0.22 V for 0.7 nm (Zheng et al., IEEE Transactions on Electron Devices, 2022).", "limits": "There is no silicon channel, gate metal or fixed charge, and the layer was put at the interface by hand. The potentials have no explicit long-range electrostatics. PET-MAD's energies favour large dipoles more than r²SCAN's do, so it probably exaggerates differences between layers. The slab's free faces can set its gap. The melt's height is fixed by an assumed volume for each oxide, which the added thickness mostly repeats.", "note": "This is one small glass. Its step scatters from glass to glass by 0.6 to 1.2 V, depending on the layer, so only the mean of many is a prediction. A state's shares are as the DFT code divides it among the atoms, and another division would give other shares.", "zero_of_the_shifts": "The blank only adds HfO₂ to HfO₂, which should shift nothing, yet its vacuum step lies 0.26 ± 0.05 V from that of the stack with no layer, for an unknown cause. So the zero of these shifts is unsure by about that much, and those from the blank were mostly more negative than the measured ones.", "threshold_shift_of_all_cells_V": {"mean": -0.735, "standard_error": 0.08, "cells": 128, "mean_from_the_stack_with_no_layer": -0.47}, "r2SCAN": {"vacuum_step_hafnia_less_silica_eV": -1.437, "slab_gap_eV": 4.09, "highest_filled_state_shares": {"O": 0.95, "Si": 0.0, "Hf": 0.03, "Ca": 0.02, "Y": 0.0}, "lowest_empty_state_shares": {"O": 0.4, "Si": 0.0, "Hf": 0.6, "Ca": 0.0, "Y": 0.0}, "threshold_shift_V": 0.461, "largest_force_left_eV_per_angstrom": 0.028, "dopants": {"Ca": {"effective_coordination_number": 5.71, "oxygen_bond_angstrom": 2.394, "share_of_its_oxygens_on_Si": 0.55, "share_of_its_oxygens_on_Hf": 0.64}, "Y": {"effective_coordination_number": 4.77, "oxygen_bond_angstrom": 2.217, "share_of_its_oxygens_on_Si": 0.39, "share_of_its_oxygens_on_Hf": 0.67}}, "Si_O_Si_bridges": 40, "oxygens_on_one_Si": 16, "O_O_bonds": 0}, "structure_from_the_learned_potentials": {"cell_angstrom": [10.5, 10.5, 29.0], "elements": "O O O O O O Si O Si Si Si O O O O O Si Si Si O O O O O O Si Si Si O O O Si O O O O Si O O O O Si O O O O Si Si O O Si Si O O Si O O O O O Si Si Si Si O O O Si O O O Si O O Hf O O Hf O Hf O O O Hf O Hf O O O O Hf O Hf Hf Hf Hf O O O O O O Hf O O O Hf O Hf O O O O Hf O O Hf Hf O O O Hf O O Hf O Hf O O O Hf Hf O O O Hf Hf O O O O Hf O O O O Ca O O Ca Ca Y Ca Y O Y O O O O O Y", "tags": "101110011011010001010010011000100001011110010000100011110011111001010101211122122221221112212111211211222111121122221212211221122111221221112221111111111111111111", "positions_angstrom": [[7.548, 0.388, 10.179], [5.072, 6.774, 6.5], [5.109, 6.739, 10.092], [7.155, 4.47, 11.45], [2.369, 8.333, 11.296], [7.881, 7.636, 6.162], [1.552, 8.604, 6.505], [6.442, 8.729, 11.016], [4.97, 5.264, 9.364], [4.148, 9.952, 6.338], [7.417, 1.709, 11.227], [3.698, 3.185, 15.242], [2.979, 3.093, 6.407], [5.128, 4.292, 13.186], [3.766, 5.393, 8.23], [9.77, 1.144, 8.594], [4.413, 2.364, 6.638], [10.42, 8.145, 13.866], [8.202, 1.289, 8.998], [4.554, 4.326, 10.647], [1.189, 4.68, 7.989], [5.832, 3.13, 6.33], [3.434, 0.249, 10.312], [2.469, 7.542, 7.37], [9.342, 5.638, 5.441], [1.196, 7.146, 11.428], [6.194, 8.576, 12.618], [9.357, 4.074, 5.888], [6.7, 7.83, 8.354], [0.802, 9.751, 7.368], [0.934, 6.678, 9.897], [0.252, 5.694, 8.85], [4.373, 0.968, 5.79], [9.897, 6.681, 7.849], [2.63, 5.498, 5.906], [6.504, 4.823, 8.956], [3.447, 0.871, 8.792], [8.263, 1.681, 12.549], [0.841, 9.953, 10.0], [5.885, 2.202, 11.569], [10.441, 7.842, 12.241], [7.42, 2.819, 6.61], [1.883, 1.278, 8.608], [1.805, 5.882, 12.191], [0.444, 3.66, 5.8], [4.423, 2.023, 8.227], [1.805, 4.212, 6.532], [0.62, 0.262, 8.608], [9.05, 7.646, 14.572], [3.784, 10.035, 7.93], [9.432, 7.019, 6.309], [6.34, 7.835, 6.776], [6.427, 7.018, 13.025], [9.495, 4.857, 9.638], [6.561, 7.537, 9.939], [10.453, 9.744, 14.295], [8.34, 2.939, 5.202], [7.462, 1.465, 7.544], [1.081, 5.401, 16.53], [4.595, 8.776, 13.014], [5.682, 3.805, 11.73], [7.878, 4.971, 10.0], [6.664, 1.337, 17.102], [3.541, 6.37, 6.955], [8.438, 3.956, 7.286], [8.001, 2.659, 9.94], [2.795, 9.296, 5.632], [4.457, 4.478, 14.714], [5.598, 9.187, 6.212], [1.801, 0.235, 12.355], [0.24, 7.899, 5.766], [2.148, 9.961, 11.012], [7.908, 3.123, 21.78], [8.904, 4.636, 14.398], [2.341, 7.044, 16.023], [6.467, 0.19, 18.275], [7.908, 10.124, 21.78], [4.07, 1.37, 22.277], [0.82, 9.748, 19.27], [1.404, 6.619, 23.372], [7.952, 1.372, 23.737], [10.436, 6.621, 21.978], [10.435, 3.12, 21.98], [8.05, 3.294, 19.461], [2.699, 4.869, 23.748], [1.405, 3.119, 23.372], [1.095, 8.356, 16.798], [3.742, 2.998, 17.92], [8.676, 1.355, 19.917], [7.952, 4.871, 23.735], [6.659, 3.118, 23.367], [0.912, 6.862, 19.171], [9.322, 4.87, 22.264], [2.828, 3.035, 19.707], [2.778, 6.465, 19.648], [7.839, 9.944, 19.548], [0.258, 1.369, 23.793], [1.586, 4.565, 19.33], [6.769, 5.005, 19.228], [5.512, 1.368, 23.798], [3.556, 10.442, 17.866], [6.28, 8.732, 16.089], [1.405, 10.118, 23.373], [0.258, 4.87, 23.794], [2.658, 6.622, 21.791], [9.181, 4.925, 20.142], [0.052, 5.116, 18.192], [9.467, 3.393, 18.061], [3.348, 1.549, 16.489], [10.434, 10.119, 21.981], [1.535, 1.645, 19.315], [3.946, 1.365, 20.258], [5.183, 10.119, 21.985], [6.658, 6.618, 23.366], [2.699, 1.372, 23.749], [5.511, 8.368, 23.798], [4.949, 9.694, 14.802], [9.322, 1.37, 22.265], [6.801, 9.693, 13.627], [2.657, 3.124, 21.789], [7.909, 6.623, 21.78], [7.87, 6.632, 19.66], [3.736, 6.527, 17.827], [2.7, 8.371, 23.746], [4.071, 8.369, 22.275], [9.084, 8.342, 20.155], [10.385, 8.362, 18.294], [5.512, 4.869, 23.798], [7.951, 8.37, 23.734], [1.201, 7.302, 14.385], [2.627, 10.369, 19.644], [1.336, 0.723, 14.21], [0.257, 8.368, 23.794], [5.183, 3.119, 21.985], [3.396, 5.707, 14.598], [6.659, 10.118, 23.367], [9.322, 8.369, 22.264], [9.049, 6.617, 18.001], [6.621, 8.179, 19.297], [3.591, 8.39, 19.97], [5.183, 6.618, 21.983], [4.07, 4.869, 22.276], [2.657, 10.125, 21.79], [4.015, 4.868, 20.113], [5.713, 4.949, 15.69], [6.647, 2.755, 17.948], [0.886, 4.845, 14.116], [1.393, 1.278, 16.266], [0.425, 2.463, 13.998], [3.921, 6.639, 12.435], [10.342, 1.205, 17.968], [5.147, 4.605, 17.855], [8.264, 9.581, 15.489], [8.824, 2.55, 14.385], [8.03, 1.323, 16.187], [4.955, 8.695, 17.837], [8.948, 9.756, 17.867], [7.812, 6.6, 10.285], [3.775, 8.433, 15.82], [5.433, 1.027, 16.065], [3.319, 0.457, 14.708], [7.483, 6.167, 14.664]]}, "structure_after_r2SCAN": {"cell_angstrom": [10.5, 10.5, 29.0], "elements": "O O O O O O Si O Si Si Si O O O O O Si Si Si O O O O O O Si Si Si O O O Si O O O O Si O O O O Si O O O O Si Si O O Si Si O O Si O O O O O Si Si Si Si O O O Si O O O Si O O Hf O O Hf O Hf O O O Hf O Hf O O O O Hf O Hf Hf Hf Hf O O O O O O Hf O O O Hf O Hf O O O O Hf O O Hf Hf O O O Hf O O Hf O Hf O O O Hf Hf O O O Hf Hf O O O O Hf O O O O Ca O O Ca Ca Y Ca Y O Y O O O O O Y", "tags": "101110011011010001010010011000100001011110010000100011110011111001010101211122122221221112212111211211222111121122221212211221122111221221112221111111111111111111", "positions_angstrom": [[7.608, 0.397, 10.206], [5.072, 6.774, 6.5], [5.172, 6.69, 10.11], [7.216, 4.465, 11.39], [2.514, 8.308, 11.199], [7.881, 7.636, 6.162], [1.552, 8.604, 6.505], [6.564, 8.712, 10.965], [5.0, 5.236, 9.337], [4.148, 9.952, 6.338], [7.512, 1.726, 11.232], [3.956, 3.237, 15.192], [2.979, 3.093, 6.407], [5.263, 4.329, 13.11], [3.766, 5.393, 8.23], [9.77, 1.144, 8.594], [4.413, 2.364, 6.638], [10.731, 8.154, 13.88], [8.202, 1.289, 8.998], [4.619, 4.241, 10.578], [1.189, 4.68, 7.989], [5.832, 3.13, 6.33], [3.49, 0.26, 10.297], [2.469, 7.542, 7.37], [9.342, 5.638, 5.441], [1.346, 7.125, 11.389], [6.428, 8.58, 12.58], [9.357, 4.074, 5.888], [6.7, 7.83, 8.354], [0.802, 9.751, 7.368], [0.951, 6.669, 9.889], [0.252, 5.694, 8.85], [4.373, 0.968, 5.79], [9.897, 6.681, 7.849], [2.63, 5.498, 5.906], [6.532, 4.817, 8.895], [3.447, 0.871, 8.792], [8.431, 1.748, 12.499], [0.892, 9.955, 10.002], [5.981, 2.178, 11.598], [10.647, 7.842, 12.26], [7.42, 2.819, 6.61], [1.883, 1.278, 8.608], [2.005, 5.87, 12.124], [0.444, 3.66, 5.8], [4.423, 2.023, 8.227], [1.805, 4.212, 6.532], [0.62, 0.262, 8.608], [9.383, 7.628, 14.613], [3.784, 10.035, 7.93], [9.432, 7.019, 6.309], [6.34, 7.835, 6.776], [6.685, 7.03, 12.978], [9.536, 4.814, 9.616], [6.618, 7.498, 9.923], [10.748, 9.749, 14.318], [8.34, 2.939, 5.202], [7.462, 1.465, 7.544], [1.466, 5.43, 16.473], [4.845, 8.796, 13.008], [5.758, 3.784, 11.672], [7.916, 4.938, 9.935], [7.04, 1.385, 17.048], [3.541, 6.37, 6.955], [8.438, 3.956, 7.286], [8.019, 2.674, 9.903], [2.795, 9.296, 5.632], [4.731, 4.519, 14.668], [5.598, 9.187, 6.212], [1.964, 0.149, 12.36], [0.24, 7.899, 5.766], [2.23, 9.93, 10.976], [8.393, 3.173, 21.703], [9.253, 4.634, 14.308], [2.707, 7.086, 15.981], [6.878, 0.237, 18.218], [8.392, 10.174, 21.704], [4.554, 1.419, 22.2], [1.262, 9.809, 19.198], [1.889, 6.668, 23.296], [8.437, 1.421, 23.661], [10.921, 6.67, 21.902], [10.92, 3.17, 21.904], [8.499, 3.346, 19.385], [3.184, 4.919, 23.672], [1.889, 3.168, 23.296], [1.477, 8.434, 16.704], [4.2, 3.042, 17.852], [9.117, 1.403, 19.84], [8.436, 4.921, 23.659], [7.144, 3.168, 23.29], [1.372, 6.925, 19.092], [9.806, 4.92, 22.188], [3.289, 3.083, 19.634], [3.225, 6.505, 19.582], [8.268, 9.991, 19.473], [0.743, 1.419, 23.716], [2.045, 4.627, 19.287], [7.234, 5.061, 19.144], [5.997, 1.418, 23.722], [3.97, 10.469, 17.794], [6.638, 8.798, 16.042], [1.89, 10.168, 23.296], [0.742, 4.92, 23.718], [3.143, 6.672, 21.714], [9.642, 4.976, 20.072], [0.49, 5.167, 18.161], [9.91, 3.441, 18.0], [3.71, 1.599, 16.452], [10.919, 10.168, 21.905], [1.999, 1.698, 19.235], [4.412, 1.416, 20.18], [5.667, 10.169, 21.909], [7.143, 6.668, 23.289], [3.184, 1.422, 23.673], [5.996, 8.418, 23.721], [5.277, 9.738, 14.77], [9.807, 1.419, 22.188], [7.092, 9.702, 13.542], [3.142, 3.173, 21.713], [8.394, 6.673, 21.703], [8.321, 6.689, 19.595], [4.151, 6.56, 17.755], [3.184, 8.421, 23.67], [4.556, 8.418, 22.199], [9.538, 8.398, 20.084], [10.82, 8.42, 18.23], [5.996, 4.919, 23.721], [8.436, 8.42, 23.658], [1.561, 7.346, 14.328], [3.073, 10.418, 19.578], [1.656, 0.715, 14.218], [0.742, 8.418, 23.718], [5.667, 3.169, 21.909], [3.697, 5.768, 14.568], [7.144, 10.168, 23.29], [9.807, 8.419, 22.188], [9.502, 6.67, 17.948], [7.068, 8.226, 19.237], [4.053, 8.438, 19.9], [5.668, 6.668, 21.907], [4.554, 4.918, 22.2], [3.142, 10.175, 21.714], [4.491, 4.912, 20.029], [6.043, 4.949, 15.582], [7.072, 2.801, 17.896], [1.208, 4.833, 14.086], [1.76, 1.302, 16.246], [0.735, 2.44, 13.966], [4.078, 6.714, 12.437], [10.762, 1.246, 17.935], [5.586, 4.66, 17.803], [8.606, 9.601, 15.463], [9.139, 2.555, 14.309], [8.388, 1.354, 16.113], [5.364, 8.72, 17.796], [9.366, 9.802, 17.802], [7.883, 6.566, 10.211], [4.141, 8.465, 15.788], [5.794, 1.104, 16.018], [3.657, 0.506, 14.661], [7.82, 6.148, 14.545]]}, "run_times": ["melt and quench of 2 cells with the learned potential PET-MAD, 64 runs (162 atoms): 2,284 to 5,014 s each on 4 vCPUs (AMD EPYC, Intel Xeon).", "r²SCAN relaxation, 128 runs (162 atoms): 101 to 951 s each on 16 vCPUs (AMD EPYC, Intel Xeon).", "HSE06 single point, 4 runs (162 atoms): 421 to 576 s each on 16 vCPUs (AMD EPYC)."]}